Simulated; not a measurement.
{"formula": "Zr3Te", "space_group": "I-4", "property": "dilute substitutional solute", "of": {"solute": "Ga"}, "method": {"name": "r²SCAN supercell, relaxed in a fixed cell and corrected for its strain", "program": "dft", "known_error": "In pure non-magnetic metals, plain r²SCAN missed 22 measured heats of solution by 0.13 eV on average and up to 0.5, 32 changes of volume by 0.6 Å³ and up to 3.8, with transition metals' the worst, and 18 bindings with a vacancy by 0.07 eV and up to 0.2, and all three heats at saturation were 0.3 to 0.7 eV too high; no compound was checked."}, "notes": ["One atom of Ga took the place of one of Te or Zr in a supercell of 48 atoms that repeats every 11.4 Å, and the atoms were relaxed in the fixed cell. Each of four unlike sites was calculated.", "An element's sites are numbered in the order in which the structure lists them.", "The values leave out spin–orbit coupling."], "structure": {"cell": {"a": 11.391, "c": 5.665}, "sites": [["Zr", "8g", 0.0196, 0.1414, 0.2278], ["Zr", "8g", 0.0823, 0.6031, 0.0386], ["Zr", "8g", 0.1856, 0.7172, 0.487], ["Te", "8g", 0.0329, 0.2113, 0.7265]], "relaxed_in": "r²SCAN", "starting_structure": "a calculated one from the Materials Project"}, "values": {"replaces": "Te", "heat_of_solution_from_its_element_eV": -1.8, "chemical_potential_of_the_replaced_atom_for_that_heat_from_its_element_eV": -2.31, "heat_of_solution_at_saturation_eV": -0.2, "change_of_volume_Å3_per_solute_atom": -5.1}, "ground_state": {"method": "r²SCAN", "program": "dft", "energy_above_hull_meV_per_atom": 0, "magnetic_order": "none"}, "notes_on_the_results": {"notes": ["Its heat of solution on Te is −1.80 eV, counted from α-Ga (space group Cmce), so dissolving it gives off heat. That is for the growth of the host that favours the solute most, with a chemical potential, counted from the element at 0 K, of −2.31 eV for Te, in equilibrium with elemental Zr. The heat would be 0.44 eV on Zr2, 0.49 eV on Zr3 and 0.99 eV on Zr1, in the growth that favours each. So those differences needn't be site preferences. The Ga prefers the site of Te to that of Zr2 by 2.32 eV where the host is grown poorest in Te, and the site of Te to that of Zr2 by 2.00 eV where it is poorest in Zr. At saturation the heat on Te is −0.20 eV, with chemical potentials, counted from the elements at 0 K, of −1.60 eV for Ga and −2.31 eV for Te, in equilibrium with elemental Zr and solid Zr₆GaTe₂ (structure by analogy). That heat depends on how stable solid Zr₆GaTe₂ really is, for which only a predicted structure was used. With little or no cost even then, it may dissolve far beyond the dilute limit, or form a compound that isn't listed.", "With the Ga on Te, relaxing moves the nearest atoms: 9 Zr by 0.01 to 0.11 Å inwards. The Ga ends 0.06 Å off the site, and as nearest neighbours has 9 Zr at 2.81 to 3.05 Å. By the cell's stress and the host's bulk modulus, each atom of Ga would shrink the crystal by 5.1 Å³, or 22% of a mean atom's volume. This state has no moments, and no run started with one on the solute.", "On Zr2 the Ga would change the volume by −1.6 Å³, ends 0.66 Å off the site, and has 6 Zr at 2.76 to 3.28 Å and 1 Te at 3.21 Å. On Zr3 it would change the volume by −3.7 Å³, and has 8 Zr at 2.82 to 3.46 Å and 3 Te at 3.04 to 3.34 Å. On Zr1 it would change the volume by +2.0 Å³, ends 0.89 Å off the site, and has 5 Zr at 2.73 to 3.14 Å and 2 Te at 2.82 to 2.94 Å.", "No site between the atoms was calculated. Each cell was relaxed again after the Ga had been pushed 0.3 Å off its place, so that no symmetry could hold it. That gained no more than 0.02 eV. A lower form may still have been missed. Zero-point motion and the entropy of vibrations are left out."]}, "run_times": {"this_property": ["Choice of a supercell: 3 s on 16 vCPUs (AMD EPYC).", "r²SCAN single point (16 atoms, 375 k-points): 31 s on 16 vCPUs (AMD EPYC).", "r²SCAN single point, 10 runs: from 14 s (16 atoms, 375 k-points) to 3.6 min (48 atoms, 5×5×5 k-mesh) on 16 vCPUs (AMD EPYC), summing to 20 min.", "r²SCAN relaxation in a fixed cell, 12 runs (48 atoms, 16 k-points): from 47 s (5 steps) to 98 s (10 steps) on 16 vCPUs, summing to 13 min.", "Together these used 8.9 vCPU-hours.", "Its runs, timed or not, include those on the perfect crystal, but not any shared ones behind its elements' energies and its competing phases."]}}